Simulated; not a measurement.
{"formula": "Li2PuO4", "space_group": "Pnma", "property": "orbital make-up of the electronic states", "method": {"name": "r²SCAN+U (U = 1 eV on Pu), with Löwdin's projections of the states", "program": "dft", "known_error": "We haven't tested it with a U on an f shell, and without a U another choice of orbitals often changes a share by 10 to 60% of itself, and typically moves a centre by 0.1 eV, or by 0.3 for an early metal's d and 0.7 for a metal's p."}, "notes": ["The DFT code projects the states on free atoms' orbitals, made orthogonal by Löwdin's method, and our own script averages over energy, so counts and shares are approximate.", "A shell's centre is the mean energy of the middle 80% of its filled states, over all its element's atoms, and its marks are the means around their 10% and 90% points. Its count includes its share of the bonds, so a formally empty shell has one too.", "What a shell has below the lowest energy that is counted, as in the 2s bands of N, O and F, is left out, so its count can be short.", "Energies are from the valence-band top, and states are counted down to −12 eV. A shell may have gaps between its marks, so its centre is a mean and needn't be a level. Weight in a distant band can pull a mark far out, and the centre too.", "The U lowers the filled states of the shell that it acts on and raises the empty ones, so these figures depend on its size.", "In reality the 5f states of Pu are much changed by spin–orbit coupling and by correlation, which are left out, so their figures are only a rough guide.", "The shares of the highest filled and the lowest empty state are means over any states that are degenerate with them. Those within 0.3 eV can differ, since a flatter band nearby can outweigh that state.", "The rest of the states lies in shells that aren't named, such as most elements' outer s, or in no orbital, as between the atoms. Most metals' empty p shells aren't projected on, so their neighbours' counts and shares take in part of that weight.", "The d shell of Pu is wide enough to take in part of the neighbours' states, so its weight in the filled states can be too high.", "The remaining notes are on the crystal's structure and ground state.", "r²SCAN+U can choose the wrong magnetic order, or give one to a crystal that really has none."], "caution": "The crystal's structure or ground state is in some doubt; see the notes after the results.", "structure": {"cell": {"a": 10.319, "b": 6.031, "c": 5.118}, "sites": [["Li", "4a", 0, 0, 0], ["Li", "4c", 0.0781, 0.25, 0.4529], ["Pu", "4c", 0.2606, 0.25, 0.0059], ["O", "4c", 0.1039, 0.25, 0.8182], ["O", "4c", 0.4093, 0.25, 0.2118], ["O", "8d", 0.1614, 0.0125, 0.2577]], "relaxed_in": "r²SCAN+U (U = 1 eV on Pu)", "starting_structure": "a guess, made by putting other elements into another crystal's structure, and relaxing or resizing it with learned potentials"}, "values": {"filled_shells": {"Pu 6d": {"electrons_per_atom": 1.6, "centre_eV": -3.87, "lower_mark_eV": -4.7, "upper_mark_eV": -2.3}, "Pu 5f": {"electrons_per_atom": 4.7, "centre_eV": -2.07, "lower_mark_eV": -3.5, "upper_mark_eV": -0.5}, "O 2p": {"electrons_per_atom": 4.6, "centre_eV": -2.77, "lower_mark_eV": -4.4, "upper_mark_eV": -1.1}}, "shares_within_0.3_eV_of_the_valence_band_top_percent": {"Pu 5f": 55, "O 2p": 41, "Pu 6d": 1, "the rest": 4}, "shares_within_0.3_eV_of_the_conduction_band_bottom_percent": {"Pu 5f": 81, "O 2p": 16, "Pu 6d": 1, "the rest": 3}, "shares_of_the_highest_filled_state_percent": {"Pu 5f": 49, "O 2p": 46, "the rest": 4}, "shares_of_the_lowest_empty_state_percent": {"Pu 5f": 93, "O 2p": 5, "the rest": 2}, "other_spins_edge_below_the_valence_band_top_eV": 0.69, "other_spins_edge_above_the_conduction_band_bottom_eV": 0.92, "top_and_bottom_have_opposite_spins": false}, "ground_state": {"method": "r²SCAN+U", "program": "dft", "energy_above_hull_meV_per_atom": 14, "magnetic_order": "ferromagnetic", "kind_of_order_is_decided_in_this_method": false}, "notes_on_the_results": {"notes": ["The remaining notes are on the crystal's structure and ground state.", "The ground state's moments on plutonium are the spins alone, without the orbital moments that spin–orbit coupling brings. The real moments on plutonium, and their order, may be quite different, or they may vanish.", "The magnetic order is undecided, since the lowest states are too close to rank with confidence.", "An order of the f orbitals shifts atoms by up to 0.06 Å, which is averaged out in the structure that is given.", "The electrons with a U may settle in several states, and this is the lowest that a search found in this cell."]}, "run_times": {"this_property": ["r²SCAN+U single point with density of states (28 atoms, 60 k-points, 594-point k-mesh for the density of states, spin-polarised): 4.2 min on 16 vCPUs (Intel Xeon)."]}}